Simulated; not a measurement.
{"formula": "Li2Mg2NiPtIn2", "space_group": "P-4m2", "property": "electric field gradients and quadrupole couplings", "method": {"name": "r²SCAN", "program": "our DFT code", "known_error": "In our tests on 74 crystals, 83 quadrupole couplings of various elements lay typically 10% from the measured ones, and within 25% four times in five, though small ones can be far off."}, "notes": ["The gradients are for atoms at rest. Vzz is the tensor's principal value of largest size. A coupling is the size of eQVzz/h, for the isotope's tabulated quadrupole moment Q (Stone, IAEA, INDC(NDS)-0833, 2021). A site's number counts its element's sites in the structure's order. The gradients are calculated with harder PAW data than usual, which can change the gradients at elements other than Pt by about a tenth.", "Spin–orbit coupling is left out, which can move the gradients at and beside Pt and In. In our tests it moved some heavy elements' by next to nothing, and Bi's in Bi₂Se₃ by over half.", "The gradient at Pt is what is left of large parts that cancel. In our repeats of gradients over 0.3 × 10²¹ V/m² that passed our other checks, our DFT code's and VASP's sizes differed by over a quarter at 3 of 36 sites of Pd and 12 of 55 of Pt."], "caution": "Some of these results are doubtful; see the notes after them.", "values": {"sites": {"Li1": {"Vzz_1e21_V_per_m2": 0.02}, "Li2": {"Vzz_1e21_V_per_m2": -0.01}, "Mg": {"Vzz_1e21_V_per_m2": 0.37, "asymmetry": 0.95, "isotope": "25Mg", "quadrupole_coupling_size_MHz": 1.79, "highest_NQR_line_MHz": 0.478}, "Ni": {"Vzz_1e21_V_per_m2": null}, "In": {"Vzz_1e21_V_per_m2": 1.24, "asymmetry": 0.95, "isotope": "115In", "quadrupole_coupling_size_MHz": 23.2, "highest_NQR_line_MHz": 3.57}}}, "structure": {"cell": {"a": 4.5, "c": 6.383}, "sites": [["Li", "1a", 0, 0, 0], ["Li", "1c", 0.5, 0.5, 0.5], ["Mg", "2g", 0, 0.5, 0.2502], ["Ni", "1b", 0.5, 0.5, 0], ["Pt", "1d", 0, 0, 0.5], ["In", "2g", 0, 0.5, 0.7634]], "relaxed_in": "r²SCAN", "starting_structure": "a calculated one from the Open Quantum Materials Database"}, "ground_state": {"method": "r²SCAN", "program": "our DFT code", "energy_above_hull_meV_per_atom": 5, "magnetic_order": "none"}, "notes_on_the_results": {"notes": ["In 10²¹ V/m², Vzz comes out as −0.12 (asymmetry 0.00) at Ni. That isn't given as a value, since it changes much with the k-points.", "At Pt, a coarser mesh of k-points changes the gradient by 19%.", "By Löwdin's projections, Pt's d orbitals hold 9.31 electrons, and dxy + dx²−y² − (dxz + dyz)/2 − dz² is +0.01, with z along the axis of Vzz. These counts move charge from anions to cations, so they compare only between sites with like neighbours, and to about 0.03 electron. A positive imbalance makes Vzz more positive, but uneven p orbitals, which aren't counted, often outweigh it.", "At Li1, Li2, Mg and In, a coarser mesh of k-points may change the gradient by up to a quarter, or by 0.04 × 10²¹ V/m² where it is small.", "At Li1 the asymmetry comes out as 0.00, and 7Li's coupling and highest NQR line as 0.018 and 0.009 MHz. Only Vzz is given as a value, and it shows only that the gradient is near zero, since in a metal so small a one may be mostly the k-mesh's noise.", "At Li2 the asymmetry comes out as 0.00, and 7Li's coupling and highest NQR line as 0.0099 and 0.005 MHz. Only Vzz is given as a value, and it shows only that the gradient is near zero, since in a metal so small a one may be mostly the k-mesh's noise.", "Where the asymmetry is near 1, Vzz's sign and axis say little."]}, "run_times": {"this_property": ["Our DFT code, r²SCAN single point with electric field gradients (8 atoms, 2,916 k-points, 800 eV cutoff): 70 s on 16 vCPUs (Intel Xeon).", "Our DFT code, r²SCAN single point with electric field gradients (8 atoms, 1,372 k-points, 800 eV cutoff): 51 s on 4 vCPUs (AMD EPYC).", "Our DFT code, r²SCAN single point (8 atoms, 640 k-points): 17 s on 4 vCPUs (AMD EPYC).", "Together these used 23 vCPU-minutes."]}}